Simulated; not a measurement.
{"formula": "CsNH2SO3", "space_group": "P2_1/c", "property": "surface energy and band edges", "of": {"face": "(1 0 -2)", "termination": "half a plane of H, with N at 0.84 Å, half a plane of H at 1.16 Å and O at 1.47 Å beneath it as cut"}, "method": {"name": "r²SCAN on a slab, with HSE06 for the band edges that are marked so", "program": "dft", "known_error": "In our tests on ten faces, ionisation energies were on average 0.4 eV off in HSE06 and 0.8 in r²SCAN, and up to 1.1 and 1.7 too low (MgO), and seven faces' affinities 0.3 and 0.4 eV off on average, and up to 0.9 and 1.2; the surface energy is untested."}, "notes": ["The cut isn't flat, but goes round some atoms.", "The slab is bare and stoichiometric. A learned potential (PET-OMat) chose its cut and starting positions, from which r²SCAN relaxed it, with its middle held. A reconstruction may have been missed.", "The remaining notes are on the crystal's structure and ground state.", "The gap in r²SCAN is typically 20 to 30% too narrow, by our tests."], "caution": "Some of these results are doubtful; see the notes after them.", "values": {"surface_energy_J_per_m2": 0.12, "ionisation_energy_eV": 5.94, "electron_affinity_eV": -0.03, "ionisation_energy_hse06_eV": 6.75, "electron_affinity_hse06_eV": -0.28, "tensile_surface_stress_averaged_over_directions_N_per_m": 0.1, "outer_atoms_move_out_from_slab_middle_A": {"H": -0.01}}, "structure": {"cell": {"a": 8.231, "b": 7.61, "c": 8.431, "beta": 116.14}, "sites": [["Cs", "4e", 0.1846, 0.1449, 0.4433], ["N", "4e", 0.3573, 0.5325, 0.6443], ["H", "4e", 0.3663, 0.6084, 0.7481], ["H", "4e", 0.4841, 0.0104, 0.1693], ["S", "4e", 0.277, 0.6509, 0.4605], ["O", "4e", 0.105, 0.7209, 0.4431], ["O", "4e", 0.2581, 0.525, 0.3218], ["O", "4e", 0.4064, 0.7089, 0.9764]], "relaxed_in": "r²SCAN", "starting_structure": "a measured one from the Crystallography Open Database", "slab": {"atoms": 160, "thickness_A": 21.0, "surface_cell": {"a": 7.61, "b": 14.82, "gamma": 90.0}}}, "ground_state": {"method": "r²SCAN", "program": "dft", "energy_above_hull_meV_per_atom": 60, "magnetic_order": "none"}, "notes_on_the_results": {"notes": ["The face is weakly bound and r²SCAN lacks long-range dispersion forces, so its surface energy may be too low.", "The cut breaks 7.1 Cs–O (3.11 to 3.24 Å) bonds per nm², besides 3.5 Cs–N (3.65 Å) contacts and 3.5 H···O (1.96 Å) hydrogen bonds, for the two new faces together.", "The remaining notes are on the crystal's structure and ground state.", "Learned potentials relaxed some other structures of this formula and put them higher, and DFT didn't calculate them, so one may still be lower."]}, "run_times": {"this_property": ["The learned potential PET-OMat, first guess at the structure, which DFT may not use (32 atoms): 8 s on 4 vCPUs (Intel Xeon).", "The learned potential PET-OMat, screening and relaxations of candidate slabs, 3 runs (at most 128 atoms): from 3.2 min (1 face) to 15 min (13 faces) on 16 vCPUs, summing to 22 min.", "r²SCAN relaxation in a fixed cell, 8 runs (6 k-points, cell with vacuum): from 33 s (64 atoms, 6 steps) to 3.2 min (96 atoms, 7 steps) on 16 vCPUs (Intel Xeon), summing to 12 min.", "r²SCAN single point, 15 runs: from 9 s (32 atoms, 36 k-points) to 99 s (160 atoms, 6 k-points, cell with vacuum) on 16 vCPUs (Intel Xeon), summing to 7.9 min.", "r²SCAN single point with band energies, 4 runs (cell with vacuum): from 59 s (96 atoms, 9 k-points, bands at 16 k-points) to 6.2 min (160 atoms, 6 k-points, bands at 14 k-points) on 16 vCPUs (Intel Xeon), summing to 11 min.", "r²SCAN single point with band energies (32 atoms, 20 k-points, bands at 1 k-point): 24 s on 4 vCPUs (Intel Xeon).", "HSE06 single point with band energies (32 atoms, 20 k-points, bands at 1 k-point): 34 s on 16 vCPUs (Intel Xeon).", "HSE06 single point, 4 runs (cell with vacuum): from 42 s to 2.2 min (both of those: 64 atoms, 4 k-points) on 16 vCPUs (Intel Xeon), summing to 6.7 min.", "Together these used 16 vCPU-hours.", "These runs were for 4 cuts of its faces together."]}}